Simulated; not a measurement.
{"formula": "CaAu2Sn3", "space_group": "C2/m", "property": "optical response and colour of a metal", "method": {"name": "r²SCAN", "program": "dft", "known_error": "In our tests on 21 metals, its reflectance near 633 nm missed the measured one by 4 percentage points in the median, but by 19 to 28 in copper, TiN and AuAl₂, and in an earlier test by 38 in VN."}, "notes": ["The spectrum is that of independent particles, without local fields or spin–orbit coupling. The free electrons' damping isn't calculated, but taken as 0.1 eV. The transitions between bands are smeared by 0.1 eV, and their lifetimes, which would smooth peaks and dips, are left out.", "A reflectance is a flat surface's at normal incidence, and the colour is that of its mirror reflection in daylight. They and ε are means over polarisations. The film is free-standing and has that mean ε, and the sunlight is AM1.5G. The sphere is far smaller than the wavelength, and a value for a range is a mean over photon energy.", "r²SCAN puts the filled d bands of Au too high, so any transitions from them begin too low, in a true metal by some tenths of an eV.", "The lowest plasmon is taken as the first energy at which ε₁ rises through zero with an ε₂ under 2, or under 5 if that zero is sharp. The strongest peak of energy loss can lie far higher. Over 8 eV ε₁ often grazes zero, so the plasmon can be many eV wide, and another zero could have counted. Its energy hasn't been tested against measurement.", "The remaining notes are on the crystal's structure and ground state.", "r²SCAN puts grey tin, the reference for Sn, about 0.1 eV per atom too far below white tin, the metal (against the real difference in Mehl et al., arXiv:2010.07168). So a metal's formation energy can be about 0.1 eV too high for each Sn atom, as our fit to measured intermetallics also finds, with a wide scatter. That changes its energy above the hull only where elemental Sn is a competing phase."], "values": {"unscreened_plasma_energy_of_free_electrons_eV": 4.46, "least_unscreened_plasma_energy_over_polarisations_eV": 3.67, "polarisation_of_plasmon_and_onset": "in the direction in which the crystal conducts best", "lowest_plasmon_eV": 12.18, "interband_onset_eV": null, "reflectance_percent": {"450 nm": 60, "550 nm": 64, "633 nm": 62, "650 nm": 62}, "permittivity_at_633_nm": {"ε1": -5.9, "ε2": 25}, "interband_ε2": {"0.5 eV": 72, "0.75 eV": 65, "1 eV": 46, "1.25 eV": 34, "1.5 eV": 28, "2 eV": 24, "3 eV": 14, "5 eV": 4.8}, "plasmonic_quality_−ε1/ε2_at_633_nm": 0.24, "colour_CIELAB": {"L*": 83, "a*": -1, "b*": 2, "C*": 3}, "sunlight_absorbed_by_an_opaque_piece_percent": 34, "daylight_through_a_10_nm_film_percent": 19, "width_of_hyperbolic_range_eV": 0.0, "absorption_of_a_small_sphere_in_water_um2_per_um3": {"400 to 700 nm": 14, "700 to 1350 nm": 4.2}, "mean_interband_ε2_from_800_to_2500_nm": 48}, "structure": {"cell": {"a": 16.775, "b": 4.416, "c": 8.656, "beta": 113.9}, "sites": [["Ca", "4i", 0.1186, 0, 0.1252], ["Au", "4i", 0.2041, 0, 0.6615], ["Au", "4i", 0.4913, 0, 0.1544], ["Sn", "4i", 0.0374, 0, 0.6811], ["Sn", "4i", 0.3142, 0, 0.1375], ["Sn", "4i", 0.3407, 0, 0.5553]], "relaxed_in": "r²SCAN", "starting_structure": "a calculated one from the Alexandria database"}, "ground_state": {"method": "r²SCAN", "program": "dft", "energy_above_hull_meV_per_atom": 55, "magnetic_order": "none"}, "notes_on_the_results": {"notes": ["The free electrons' plasma energy is 4.46 eV (5.3 along b, 4.3 at 13° from a and 3.7 at 10° from c). The plasmon is given for light polarised in the direction in which the crystal conducts best. With the transitions between bands, the lowest plasmon lies at 12.18 eV, where that polarisation's ε₁ rises through zero and ε₂, with the free electrons' part, is 0.77.", "For light polarised in the direction in which the crystal conducts best, the ε₂ of the transitions between bands is already over 1 at 0.3 eV, the lowest energy that is looked at, so no onset is given. A clear window, in which it stays under 1 just above the plasmon, is looked for only where the plasmon lies under 5 eV.", "At 633 nm, by axis, ε is −13 + 26i nearly perpendicular to the bc plane, −7.0 + 22i along b and 2.4 + 26i at 8° from c. Depending on the polarisation, the reflectance runs from 61 to 63%, a contrast of 2 points.", "The absorption of a small sphere of it in water has no strong, clear peak between 0.5 and 5 eV, but rises to 112 μm² per μm³ by 5 eV. The sphere's plasmon needs ε₁ near −3.5 and a small ε₂.", "From 1.36 eV to 2.13 eV, ε₁ is negative for one polarisation and positive for another, and that is the widest of several such stretches. But to count as hyperbolic it has to be larger in size than ε₂ in both, and no such range is 0.05 eV wide. Within that stretch it comes nearest at 1.68 eV, where ε is −15 + 23i at 9° from a and 3.9 + 30i nearly perpendicular to the ab plane."]}, "run_times": {"this_property": ["r²SCAN single point with independent-particle optics (12 atoms, 200 k-points, 100-point k-mesh for the optics, 184 bands, k·p interpolation between the k-points): 55 s on 16 vCPUs (AMD EPYC)."]}}